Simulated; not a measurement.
{"formula": "LiTlCdTe2", "space_group": "C2/m", "property": "electric field gradients and quadrupole couplings", "method": {"name": "r²SCAN+rVV10", "program": "dft", "known_error": "In our tests on 74 crystals, 83 quadrupole couplings of various elements lay typically 10% from the measured ones, and within 25% four times in five, though small ones can be far off."}, "notes": ["The gradients are for atoms at rest. Vzz is the tensor's principal value of largest size. A coupling is the size of eQVzz/h, for the isotope's tabulated quadrupole moment Q (Stone, IAEA, INDC(NDS)-0833, 2021). A site's number counts its element's sites in the structure's order.", "Spin–orbit coupling is left out, which can move the gradients at and beside Tl and Te. In our tests it moved some heavy elements' by next to nothing, and Bi's in Bi₂Se₃ by over half.", "We haven't compared a gradient at Tl with measurement, so the known error doesn't cover it.", "The remaining notes are on the crystal's structure and ground state.", "The gap in r²SCAN+rVV10 is typically 20 to 30% too narrow, by our tests.", "With spin–orbit coupling a gap in r²SCAN+rVV10 is usually too narrow, so it needn't be nearer the real one than the gap without."], "caution": "Some of these results are doubtful; see the notes after them.", "structure": {"cell": {"a": 14.473, "b": 4.689, "c": 11.364, "beta": 127.36}, "sites": [["Li", "4i", 0.1362, 0, 0.4262], ["Tl", "4i", 0.3246, 0, 0.8663], ["Cd", "4i", 0.4485, 0, 0.3009], ["Te", "4i", 0.0801, 0, 0.858], ["Te", "4i", 0.3206, 0, 0.4149]], "relaxed_in": "r²SCAN+rVV10", "starting_structure": "a calculated one from the Alexandria database"}, "values": {"sites": {"Li": {"Vzz_1e21_V_per_m2": 0.035, "asymmetry": 0.8, "Vzz_axis": "towards a neighbouring Te", "isotope": "7Li", "quadrupole_coupling_size_MHz": 0.033, "highest_NQR_line_MHz": 0.018}, "Tl": {"Vzz_1e21_V_per_m2": 2.96, "asymmetry": 0.91}, "Cd": {"Vzz_1e21_V_per_m2": 3.74, "asymmetry": 0.57}, "Te1": {"Vzz_1e21_V_per_m2": -21.1, "asymmetry": 0.85}, "Te2": {"Vzz_1e21_V_per_m2": -15.1, "asymmetry": 0.96}}}, "ground_state": {"method": "r²SCAN+rVV10", "program": "dft", "energy_above_hull_meV_per_atom": 26, "magnetic_order": "none"}, "notes_on_the_results": {"notes": ["Where the asymmetry is near 1, Vzz's sign and axis say little."]}, "run_times": {"this_property": ["r²SCAN+rVV10 single point with electric field gradients (10 atoms, 144 k-points): 5 s on 16 vCPUs (AMD EPYC)."]}}